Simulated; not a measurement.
{"formula": "ScFe4Ga8", "space_group": "I4/mmm", "property": "Bader charges", "method": {"name": "r²SCAN, with Bader's analysis of the density", "program": "our DFT code", "known_error": "In our tests on over 100 crystals, our DFT code's and VASP's mean charges of an element differed by 0.01 e in the median, and by about 0.3 e at most, in perchlorates, where our DFT code's match a calculation with all the electrons."}, "notes": ["A Bader charge is not an oxidation state: in a salt it's usually smaller, and in an alloy it also counts how the atoms share the space.", "Our own script averages the atoms' charges, and gives any maximum of the density on a bond between two like atoms of a non-metal or metalloid to those atoms.", "Electrons between the atoms, as in an electride, count as an atom's unless the density has a maximum there.", "The remaining notes are on the crystal's structure and ground state.", "r²SCAN puts the magnetic metals Cr, Fe and Co too low in energy beside many of their compounds, so one that has been made can seem unstable, most of all where that element is among its competing phases.", "r²SCAN can give a metal moments that are too large, or that the real one lacks, and can choose the wrong order."], "values": {"mean_charges_e": {"Sc": 1.52, "Fe": -0.13, "Ga": -0.13}, "mean_basin_volumes_Å3": {"Sc": 11.8, "Fe": 12.8, "Ga": 15.5}}, "structure": {"cell": {"a": 8.594, "c": 5.073}, "sites": [["Sc", "2a", 0, 0, 0], ["Fe", "8f", 0.25, 0.25, 0.25], ["Ga", "8i", 0.3303, 0, 0], ["Ga", "8j", 0.277, 0.5, 0]], "relaxed_in": "r²SCAN", "starting_structure": "a calculated one from the Alexandria database"}, "ground_state": {"method": "r²SCAN", "program": "our DFT code", "energy_above_hull_meV_per_atom": 38, "magnetic_order": "ferromagnetic"}, "run_times": {"this_property": ["Our DFT code, r²SCAN single point with Bader charges (13 atoms, 640 k-points, spin-polarised): 36 s on 16 vCPUs (AMD EPYC)."]}}